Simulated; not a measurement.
{"formula": "Ba2MnTe3", "space_group": "Cmcm", "property": "relaxed structure and formation energy", "method": {"name": "r²SCAN+rVV10", "program": "dft"}, "notes": ["A learned potential took the relaxation's first steps, and DFT finished it. No distortion of lower symmetry was looked for, except any that an order of spins or orbitals brings, so the crystal may be unstable against one.", "The values with spin–orbit coupling rest on a further run, with no atom moved and the spins started along c. All the others leave it out.", "The hull is built from a list of measured and predicted phases of these elements, in the same method. Most of those were relaxed by a learned potential and then loosely by DFT, which in a few left the potential's cell as it was.", "In our tests the cohesive energies of 22 transition metals missed by 0.4 eV per atom on average, and a compound carries its elements' errors in proportion.", "A label such as Ba1 counts that element's sites, in the structure's order.", "The formation energy is relative to bcc Ba, antiferromagnetic δ-Mn (lower in r²SCAN+rVV10 than its usual form) and trigonal Te.", "Its gap is called direct or indirect in the zone of the magnetic cell, which is twice as large as the crystal's primitive cell and folds its bands.", "Without a U, the gap in r²SCAN+rVV10 of a compound with moments on an open d shell can be several times too narrow.", "With spin–orbit coupling a gap in r²SCAN+rVV10 is usually too narrow, so it needn't be nearer the real one than the gap without.", "r²SCAN+rVV10 can choose the wrong magnetic order, or give one to a crystal that really has none."], "caution": "Some of these results are doubtful; see the notes after them.", "values": {"formation_energy_eV_per_atom": -1.56, "energy_above_hull_meV_per_atom": 57, "cohesive_energy_eV_per_atom": 4.13, "band_gap_eV": 1.64, "gap_is_direct": false, "least_direct_gap_eV": 1.68, "density_g_per_cm3": 5.15, "volume_Å3_per_atom": 38.25, "magnetic_order": "antiferromagnetic", "kind_of_order_is_decided_in_this_method": true, "net_moment_μB_per_formula_unit": 0.0, "formation_energy_with_spin_orbit_eV_per_atom": -1.553, "band_gap_with_spin_orbit_eV": 1.46, "dimensions_of_bonding": 3, "is_polar": false, "nearest_neighbours_Å": {"Mn–Te": 2.71, "Ba–Te": 3.44}, "neighbours": {"Ba1": "6 Te at 3.44 Å [BaTe₆ octahedron, angles 82 to 98°]", "Ba2": "6 Te (4 at 3.51 and 2 at 3.57 Å) [BaTe₆ trigonal prism]", "Mn": "4 Te (2 at 2.71 and 2 at 2.82 Å) [MnTe₄ tetrahedron, angles 104 to 113°]", "Te1": "2 Mn at 2.82 Å (113° apart) and 4 Ba (2 at 3.44 and 2 at 3.57 Å)", "Te2": "1 Mn at 2.71 Å and 4 Ba (2 at 3.44 and 2 at 3.51 Å)"}, "shortest_distances_of_other_pairs_Å": {"Ba–Mn": 3.93}, "lowest_mixture_of_other_formulas": [{"formula": "BaTe", "space_group": "Fm-3m", "share_of_atoms": 0.667, "formation_energy_eV_per_atom": -2.114, "structure_is_from": "the Materials Project"}, {"formula": "MnTe", "space_group": "P4/nmm", "share_of_atoms": 0.333, "formation_energy_eV_per_atom": -0.568, "structure_is_from": "our own calculations"}], "energy_above_that_mixture_meV_per_atom": 38}, "measured": ["Measured on Ba2MnTe3 (Pnma): volume 36.36 Å³/atom (diffraction)."], "structure": {"cell": {"a": 4.697, "b": 14.818, "c": 13.189}, "sites": [["Ba", "4a", 0, 0, 0], ["Ba", "4c", 0, 0.2514, 0.25], ["Mn", "4c", 0, 0.5385, 0.25], ["Te", "4c", 0, 0.9327, 0.25], ["Te", "8f", 0, 0.3495, 0.5876]], "relaxed_in": "r²SCAN+rVV10", "before_relaxation": {"source": "a calculated one from the Open Quantum Materials Database", "space_group": "Cmcm", "cell": {"a": 4.733, "b": 14.977, "c": 13.37}, "sites": [["Ba", "4a", 0, 0, 0], ["Ba", "4c", 0, 0.2512, 0.25], ["Mn", "4c", 0, 0.5394, 0.25], ["Te", "4c", 0, 0.9336, 0.25], ["Te", "8f", 0, 0.3503, 0.5897]]}}, "notes_on_the_results": {"notes": ["In a separate calculation of its elastic constants at 0 K, a strain lowered the structure's energy, so it came out mechanically unstable. These values are for it undistorted.", "Through its 6 Te, Ba1 shares edges with 4 Ba and 4 Mn, and corners with 10 Ba (Ba–Te–Ba 103 to 160°). Through its 6 Te, Ba2 shares faces with 2 Ba, edges with 2 Ba and 3 Mn, and corners with 8 Ba (Ba–Te–Ba 103 to 160°) and 2 Mn. Through its 4 Te, Mn shares edges with 7 Ba, and corners with 2 Ba and 2 Mn (Mn–Te–Mn 113°).", "The crystal lies 57 meV per atom above another structure of this formula, a measured one (COD 7221357) in space group Pnma. That structure has a formation energy of −1.617 eV per atom and 36.4 Å³ per atom, and is listed with 24 atoms in its primitive cell. On its own mesh of k-points, that structure's gap is 1.5 eV in r²SCAN+rVV10 (a full calculation may find another magnetic order, and a gap that differs by about 1 eV).", "The MnTe in the mixture lies 12 meV per atom below its usual form, which is in space group P6_3/mmc (COD 1537607).", "Its band edges weren't searched for again with spin–orbit coupling, so its gap with that may be too wide."], "on_the_method": {"known_error": "On compounds with a large volume per atom in our tests, it missed measured formation enthalpies by 0.06 eV per atom and volumes by 1.7% on average. Its competing phases and elements may have used any of our builds. Put on one zero, their energies agreed within 0.13 meV per atom in nine of ten, but about one magnetic run in fifty ended in another state."}}, "run_times": {"relaxation_and_ground_state": ["The learned potential PET-OMat, first guess at the structure, which DFT may not use (12 atoms): 10 s on 4 vCPUs (AMD EPYC).", "r²SCAN+rVV10 single point, 6 runs (12 atoms, spin-polarised): from 16 s (24 k-points, light settings) to 22 s (24 k-points) on 4 vCPUs (AMD EPYC), summing to 1.9 min.", "r²SCAN+rVV10 single point, 7 runs (24 atoms, spin-polarised, light settings): from 8 s (12 k-points) to 18 s (24 k-points) on 16 vCPUs (AMD EPYC), summing to 82 s.", "r²SCAN+rVV10 relaxation, 4 runs (spin-polarised): from 14 s (12 atoms, 96 k-points, 2 steps) to 31 s (24 atoms, 48 k-points, 2 steps) on 16 vCPUs (AMD EPYC), summing to 95 s.", "r²SCAN+rVV10 single point with band energies, 3 runs (24 atoms, spin-polarised): from 26 s (8 k-points, bands at 12 k-points) to 97 s (48 k-points, bands at 49 k-points) on 16 vCPUs (AMD EPYC), summing to 3.3 min.", "r²SCAN+rVV10+SOC single point with band energies (24 atoms, 8 k-points, bands at 12 k-points): 91 s on 16 vCPUs (Intel Xeon).", "Together these used 2.2 vCPU-hours."]}}